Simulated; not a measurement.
{"formula": "Cs2HgF4", "space_group": "I4/mmm", "property": "band gap", "method": {"name": "HSE06, without phonons or spin–orbit coupling, but for the values that name the coupling", "program": "dft", "known_error": "In our tests on 150 semiconductors to which it gave 1 to 4 eV, HSE06 missed the measured gap by 0.3 eV on average, and was up to about 1 eV too narrow in ionic ones."}, "notes": ["HSE06's band edges were sought on its k-mesh, at points where the ground state's bands lie at or near their edges, and where its own levels pointed to a narrower gap. So a place that symmetry doesn't fix is usually taken from those bands, and is only rough.", "The change that spin–orbit coupling makes to the gap is from HSE06 made self-consistent with it.", "In our tests on 16 gaps under 4 eV, HSE06 with the coupling was 0.2 eV narrower than measured on average, and it can be 1 eV narrower in an ionic crystal.", "Coordinates of k are in the reciprocal axes of the conventional cell."], "structure": {"cell": {"a": 4.646, "c": 14.506}, "sites": [["Cs", "4e", 0, 0, 0.3569], ["Hg", "2a", 0, 0, 0], ["F", "4c", 0, 0.5, 0], ["F", "4e", 0, 0, 0.1545]], "relaxed_in": "r²SCAN", "starting_structure": "a calculated one from the Materials Project"}, "values": {"band_gap_eV": 3.79, "gap_type": "indirect", "valence_top_at": "zone-boundary point k = (0.5, 0.5, 0)", "conduction_bottom_at": "Γ", "least_direct_gap_eV": 5.27, "least_direct_gap_at": "near k = (0.2, 0, 0)", "band_gap_with_spin_orbit_eV": 3.68, "least_direct_gap_with_spin_orbit_eV": 5.16}, "ground_state": {"method": "r²SCAN", "program": "dft", "energy_above_hull_meV_per_atom": 0, "band_gap_eV": 2.59, "band_gap_with_spin_orbit_eV": 2.48, "magnetic_order": "none"}, "run_times": {"this_property": ["HSE06 single point with band energies, 2 runs (7 atoms): 12 s (32 k-points, bands at 1 k-point) and 19 s (75 k-points, bands at 5 k-points) on 16 vCPUs (AMD EPYC).", "HSE06+SOC single point with band energies (7 atoms, 32 k-points, bands at 1 k-point): 49 s on 16 vCPUs (AMD EPYC).", "Together these used 21 vCPU-minutes."]}}